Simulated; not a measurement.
{"series": "interstitial H in a stack of Al₂O₃ on cation-terminated In₀.₅Ga₀.₅As(001), by its depth at interface 1, the upper cation-terminated (001) face of In₀.₅Ga₀.₅As under Al₂O₃", "what_changes": "its depth, and with it the local bonds and strain, and the potential of any built-in field, which in a glass is an accident of this small cell", "about": "These values are gathered from the members' own records, and the series may have further members that aren't given here. A pair of members is compared in the methods that have both. The methods disagree on it if two put it in opposite orders, each by more than any stated margin, and it's otherwise too close to tell if one is within that margin. Signs are counted likewise. A percentage is null where the mean size is within the margin. Agreement between methods doesn't show that they're right.", "quantities": [{"quantity": "the formation energy of charge −1, in eV, with atoms exchanged with their elements and the Fermi level at the valence edge of In₀.₅Ga₀.₅As", "methods_and_checks": ["Plane-wave PAW DFT, with waves that fade out about a cutoff of 510 eV and end at 561, the one k-point (¼, ¼, ¼) and 0.01 eV of Gaussian smearing. The meta-GGA r²SCAN and the screened hybrid HSE06 each relaxed all the atoms, at a fixed lattice. Each cell is a periodic stack of 200 to 350 atoms or so, and a charge's images are corrected for in a model of layered dielectrics. Each charge has the lowest form that a search found near that site with the charge kept at the defect. Where a level lies outside the stack's gap, one of its charges is only metastable, and may lie several eV over a form that gives its carrier to the bands. A layer's band edges are calculated apart, in the same functional on a k-mesh, and lined up by the potential at its inner atoms. They are the bulk material's, and lack a thin layer's confinement, though a monolayer's are those of the lone sheet. A crystal's have r²SCAN's shift from spin–orbit coupling, which nothing else has, and a glass's lie in the tails of its bands. Against 10 measured levels of dangling bonds at Si and SiC under SiO₂, HSE06 was 0.58 eV off on average (28% of the gap). That failed our check, as it did no better between like cases than predicting no change. On Si its +1/0 levels were on average 0.31 eV too low (28%), and its 0/−1 levels 0.13 eV too high (12%). On SiC those of a C adatom over a second-layer C, which may not be the measured centre, were 2.01 eV too high (62%). Against 46 measured levels of main-group defects in bulk crystals, placed in the middle of such stacks' channels, HSE06 gave a value for 43, and was 0.13 eV off on average (7% of the gap). That missed our marks, but beat predicting no change between like cases. Against 24 measured levels of transition metals placed likewise, HSE06 was 0.18 eV off on average (13% of the gap). That passed our check. Against 9 measured levels in insulators, which are less surely assigned, HSE06 gave a value for 7, and was 0.54 eV off on average (8% of the insulator's calculated gap), mostly too low. That missed our marks, but beat predicting no change between like cases. Against 36 measured valence offsets at insulators, HSE06 was 0.73 eV off on average (36% of their size), mostly too low. That missed our marks, but beat predicting no change between like cases. HSE06's isotropic hyperfine couplings were a median of 22% from 9 measured ones. That missed our marks, but beat predicting no change between like cases. On Al₂O₃ on cation-terminated In₀.₅Ga₀.₅As(001): The disorder of so small a cell leaves a built-in field of about 0.5 V/nm in the film, in HSE06, which shifts its levels with depth."], "members": [{"member": "7.8 Å into the In₀.₅Ga₀.₅As from interface 1, the upper cation-terminated (001) face of In₀.₅Ga₀.₅As under Al₂O₃ (started beside As57)", "HSE06": 2.17, "HISS": 2.41, "r²SCAN": 1.9}, {"member": "5.0 Å into the In₀.₅Ga₀.₅As from interface 1, the upper cation-terminated (001) face of In₀.₅Ga₀.₅As under Al₂O₃ (started beside As75)", "HSE06": 2.09, "HISS": 2.3, "r²SCAN": 1.83}, {"member": "0.0 Å into the In₀.₅Ga₀.₅As from interface 1, the upper cation-terminated (001) face of In₀.₅Ga₀.₅As under Al₂O₃ (started beside As89)", "note": "In HSE06's charge 0 and −1 the H is no atom or hydride, but still a proton on an anion, and each electron beyond charge +1 lies on the stack's own atoms beside it.", "HSE06": 1.34, "HISS": 1.62, "r²SCAN": 1.24}, {"member": "0.0 Å into the In₀.₅Ga₀.₅As from interface 1, the upper cation-terminated (001) face of In₀.₅Ga₀.₅As under Al₂O₃ (started beside O137)", "note": "In charge 0 the atoms ended in different forms in HSE06 and r²SCAN, so part of their difference is one of structure. In HSE06's charge 0 and −1 the H is no atom or hydride, but still a proton on an anion, and each electron beyond charge +1 lies on the stack's own atoms beside it.", "HSE06": 1.34, "HISS": 1.61, "r²SCAN": 1.24}, {"member": "0.8 Å into the amorphous Al₂O₃ from interface 1, the upper cation-terminated (001) face of In₀.₅Ga₀.₅As under Al₂O₃ (started beside O106)", "note": "In HSE06 these atoms have left their sites in the clean stack, by up to 3.0 Å: in charge −1, O106. The energies and levels of such a charge include that rearrangement. In HSE06's charge 0 and −1 the H is no atom or hydride, but still a proton on an anion, and each electron beyond charge +1 lies on the stack's own atoms beside it. In a cell of twice the area, charge 0 relaxed to other bonds, which is part of its change there.", "HISS": 1.96, "r²SCAN": 1.55}, {"member": "1.2 Å into the amorphous Al₂O₃ from interface 1, the upper cation-terminated (001) face of In₀.₅Ga₀.₅As under Al₂O₃ (started beside O184)", "note": "In HSE06 these atoms have left their sites in the clean stack, by up to 1.6 Å: in charge −1, In103. The energies and levels of such a charge include that rearrangement. In charge 0 the atoms ended in different forms in HSE06 and r²SCAN, so part of their difference is one of structure. In HSE06's charge 0 the H is no atom or hydride, but still a proton on an anion, and each electron beyond charge +1 lies on the stack's own atoms beside it. In a cell of twice the area, charge −1 relaxed to other bonds, which is part of its change there. In a cell of twice the area, charge 0 didn't stay at the defect or gave no result, so it may be bound only by the small cell.", "HSE06": 1.59, "HISS": 1.8, "r²SCAN": 1.24}, {"member": "5.7 Å into the amorphous Al₂O₃ from interface 1, the upper cation-terminated (001) face of In₀.₅Ga₀.₅As under Al₂O₃ (started beside O131)", "note": "In HSE06 these atoms have left their sites in the clean stack, by up to 1.6 Å: in charge +1, Al195. The energies and levels of such a charge include that rearrangement.", "HSE06": 2.61, "HISS": 2.81, "r²SCAN": 2.35}]}, {"quantity": "the level +1/−1, in eV over the valence edge of In₀.₅Ga₀.₅As", "methods_and_checks": ["Plane-wave PAW DFT, with waves that fade out about a cutoff of 510 eV and end at 561, the one k-point (¼, ¼, ¼) and 0.01 eV of Gaussian smearing. The meta-GGA r²SCAN and the screened hybrid HSE06 each relaxed all the atoms, at a fixed lattice. Each cell is a periodic stack of 200 to 350 atoms or so, and a charge's images are corrected for in a model of layered dielectrics. Each charge has the lowest form that a search found near that site with the charge kept at the defect. Where a level lies outside the stack's gap, one of its charges is only metastable, and may lie several eV over a form that gives its carrier to the bands. A layer's band edges are calculated apart, in the same functional on a k-mesh, and lined up by the potential at its inner atoms. They are the bulk material's, and lack a thin layer's confinement, though a monolayer's are those of the lone sheet. A crystal's have r²SCAN's shift from spin–orbit coupling, which nothing else has, and a glass's lie in the tails of its bands. Against 10 measured levels of dangling bonds at Si and SiC under SiO₂, HSE06 was 0.58 eV off on average (28% of the gap). That failed our check, as it did no better between like cases than predicting no change. On Si its +1/0 levels were on average 0.31 eV too low (28%), and its 0/−1 levels 0.13 eV too high (12%). On SiC those of a C adatom over a second-layer C, which may not be the measured centre, were 2.01 eV too high (62%). Against 46 measured levels of main-group defects in bulk crystals, placed in the middle of such stacks' channels, HSE06 gave a value for 43, and was 0.13 eV off on average (7% of the gap). That missed our marks, but beat predicting no change between like cases. Against 24 measured levels of transition metals placed likewise, HSE06 was 0.18 eV off on average (13% of the gap). That passed our check. Against 9 measured levels in insulators, which are less surely assigned, HSE06 gave a value for 7, and was 0.54 eV off on average (8% of the insulator's calculated gap), mostly too low. That missed our marks, but beat predicting no change between like cases. Against 36 measured valence offsets at insulators, HSE06 was 0.73 eV off on average (36% of their size), mostly too low. That missed our marks, but beat predicting no change between like cases. HSE06's isotropic hyperfine couplings were a median of 22% from 9 measured ones. That missed our marks, but beat predicting no change between like cases. On Al₂O₃ on cation-terminated In₀.₅Ga₀.₅As(001): The disorder of so small a cell leaves a built-in field of about 0.5 V/nm in the film, in HSE06, which shifts its levels with depth."], "members": [{"member": "in charge +1, 7.3 Å into the In₀.₅Ga₀.₅As from interface 1, the upper cation-terminated (001) face of In₀.₅Ga₀.₅As under Al₂O₃; in charge −1, 7.8 Å into the In₀.₅Ga₀.₅As from interface 1, the upper cation-terminated (001) face of In₀.₅Ga₀.₅As under Al₂O₃ (started beside As57)", "HSE06": 0.76, "HISS": 0.96, "TASK": 0.64, "r²SCAN": 0.53}, {"member": "in charge +1, 5.4 Å into the In₀.₅Ga₀.₅As from interface 1, the upper cation-terminated (001) face of In₀.₅Ga₀.₅As under Al₂O₃; in charge −1, 5.0 Å into the In₀.₅Ga₀.₅As from interface 1, the upper cation-terminated (001) face of In₀.₅Ga₀.₅As under Al₂O₃ (started beside As75)", "HSE06": 0.73, "HISS": 0.92, "TASK": 0.61, "r²SCAN": 0.5}, {"member": "in charge +1, 0.3 Å into the amorphous Al₂O₃ from interface 1, the upper cation-terminated (001) face of In₀.₅Ga₀.₅As under Al₂O₃; in charge −1, 0.0 Å into the In₀.₅Ga₀.₅As from interface 1, the upper cation-terminated (001) face of In₀.₅Ga₀.₅As under Al₂O₃ (started beside As89)", "note": "In HSE06's charge 0 and −1 the H is no atom or hydride, but still a proton on an anion, and each electron beyond charge +1 lies on the stack's own atoms beside it.", "HSE06": 1.0, "HISS": 1.24}, {"member": "in charge +1, 0.3 Å into the amorphous Al₂O₃ from interface 1, the upper cation-terminated (001) face of In₀.₅Ga₀.₅As under Al₂O₃; in charge −1, 0.8 Å into the amorphous Al₂O₃ from interface 1, the upper cation-terminated (001) face of In₀.₅Ga₀.₅As under Al₂O₃ (started beside O106)", "note": "In HSE06 these atoms have left their sites in the clean stack, by up to 3.0 Å: in charge −1, O106. The energies and levels of such a charge include that rearrangement. In HSE06's charge 0 and −1 the H is no atom or hydride, but still a proton on an anion, and each electron beyond charge +1 lies on the stack's own atoms beside it. In a cell of twice the area, charge 0 relaxed to other bonds, which is part of its change there."}, {"member": "in charge +1, 1.4 Å into the amorphous Al₂O₃ from interface 1, the upper cation-terminated (001) face of In₀.₅Ga₀.₅As under Al₂O₃; in charge −1, 0.0 Å into the In₀.₅Ga₀.₅As from interface 1, the upper cation-terminated (001) face of In₀.₅Ga₀.₅As under Al₂O₃ (started beside O137)", "note": "In charge 0 the atoms ended in different forms in HSE06 and r²SCAN, so part of their difference is one of structure. In HSE06's charge 0 and −1 the H is no atom or hydride, but still a proton on an anion, and each electron beyond charge +1 lies on the stack's own atoms beside it.", "HSE06": 1.07, "HISS": 1.29, "TASK": 0.98, "r²SCAN": 0.83}, {"member": "in charge +1, 0.4 Å into the amorphous Al₂O₃ from interface 1, the upper cation-terminated (001) face of In₀.₅Ga₀.₅As under Al₂O₃; in charge −1, 1.2 Å into the amorphous Al₂O₃ from interface 1, the upper cation-terminated (001) face of In₀.₅Ga₀.₅As under Al₂O₃ (started beside O184)", "note": "In HSE06 these atoms have left their sites in the clean stack, by up to 1.6 Å: in charge −1, In103. The energies and levels of such a charge include that rearrangement. In charge 0 the atoms ended in different forms in HSE06 and r²SCAN, so part of their difference is one of structure. In HSE06's charge 0 the H is no atom or hydride, but still a proton on an anion, and each electron beyond charge +1 lies on the stack's own atoms beside it. In a cell of twice the area, charge −1 relaxed to other bonds, which is part of its change there. In a cell of twice the area, charge 0 didn't stay at the defect or gave no result, so it may be bound only by the small cell.", "HSE06": 1.15, "HISS": 1.37, "TASK": 0.75}, {"member": "in charge +1, 5.1 Å into the amorphous Al₂O₃ from interface 1, the upper cation-terminated (001) face of In₀.₅Ga₀.₅As under Al₂O₃; in charge −1, 5.7 Å into the amorphous Al₂O₃ from interface 1, the upper cation-terminated (001) face of In₀.₅Ga₀.₅As under Al₂O₃ (started beside O131)", "note": "In HSE06 these atoms have left their sites in the clean stack, by up to 1.6 Å: in charge +1, Al195. The energies and levels of such a charge include that rearrangement.", "HSE06": 2.19, "HISS": 2.39, "TASK": 2.01, "r²SCAN": 1.9}]}, {"quantity": "the level 0/−1, in eV over the valence edge of In₀.₅Ga₀.₅As", "methods_and_checks": ["Plane-wave PAW DFT, with waves that fade out about a cutoff of 510 eV and end at 561, the one k-point (¼, ¼, ¼) and 0.01 eV of Gaussian smearing. The meta-GGA r²SCAN and the screened hybrid HSE06 each relaxed all the atoms, at a fixed lattice. Each cell is a periodic stack of 200 to 350 atoms or so, and a charge's images are corrected for in a model of layered dielectrics. Each charge has the lowest form that a search found near that site with the charge kept at the defect. Where a level lies outside the stack's gap, one of its charges is only metastable, and may lie several eV over a form that gives its carrier to the bands. A layer's band edges are calculated apart, in the same functional on a k-mesh, and lined up by the potential at its inner atoms. They are the bulk material's, and lack a thin layer's confinement, though a monolayer's are those of the lone sheet. A crystal's have r²SCAN's shift from spin–orbit coupling, which nothing else has, and a glass's lie in the tails of its bands. Against 10 measured levels of dangling bonds at Si and SiC under SiO₂, HSE06 was 0.58 eV off on average (28% of the gap). That failed our check, as it did no better between like cases than predicting no change. On Si its +1/0 levels were on average 0.31 eV too low (28%), and its 0/−1 levels 0.13 eV too high (12%). On SiC those of a C adatom over a second-layer C, which may not be the measured centre, were 2.01 eV too high (62%). Against 46 measured levels of main-group defects in bulk crystals, placed in the middle of such stacks' channels, HSE06 gave a value for 43, and was 0.13 eV off on average (7% of the gap). That missed our marks, but beat predicting no change between like cases. Against 24 measured levels of transition metals placed likewise, HSE06 was 0.18 eV off on average (13% of the gap). That passed our check. Against 9 measured levels in insulators, which are less surely assigned, HSE06 gave a value for 7, and was 0.54 eV off on average (8% of the insulator's calculated gap), mostly too low. That missed our marks, but beat predicting no change between like cases. Against 36 measured valence offsets at insulators, HSE06 was 0.73 eV off on average (36% of their size), mostly too low. That missed our marks, but beat predicting no change between like cases. HSE06's isotropic hyperfine couplings were a median of 22% from 9 measured ones. That missed our marks, but beat predicting no change between like cases. On Al₂O₃ on cation-terminated In₀.₅Ga₀.₅As(001): The disorder of so small a cell leaves a built-in field of about 0.5 V/nm in the film, in HSE06, which shifts its levels with depth."], "members": [{"member": "in charge 0, 7.3 Å into the In₀.₅Ga₀.₅As from interface 1, the upper cation-terminated (001) face of In₀.₅Ga₀.₅As under Al₂O₃; in charge −1, 7.8 Å into the In₀.₅Ga₀.₅As from interface 1, the upper cation-terminated (001) face of In₀.₅Ga₀.₅As under Al₂O₃ (started beside As57)", "note": "In HSE06 these two charges are never the lowest together.", "HSE06": 0.44, "HISS": 0.67, "TASK": 0.25, "r²SCAN": 0.27}, {"member": "in charge 0, 4.3 Å into the In₀.₅Ga₀.₅As from interface 1, the upper cation-terminated (001) face of In₀.₅Ga₀.₅As under Al₂O₃; in charge −1, 5.0 Å into the In₀.₅Ga₀.₅As from interface 1, the upper cation-terminated (001) face of In₀.₅Ga₀.₅As under Al₂O₃ (started beside As75)", "note": "In HSE06 these two charges are never the lowest together.", "HSE06": 0.36, "HISS": 0.58, "TASK": 0.17, "r²SCAN": 0.2}, {"member": "in charge 0, 0.1 Å into the amorphous Al₂O₃ from interface 1, the upper cation-terminated (001) face of In₀.₅Ga₀.₅As under Al₂O₃; in charge −1, 0.0 Å into the In₀.₅Ga₀.₅As from interface 1, the upper cation-terminated (001) face of In₀.₅Ga₀.₅As under Al₂O₃ (started beside As89)", "note": "In HSE06 these two charges are never the lowest together. In HSE06's charge 0 and −1 the H is no atom or hydride, but still a proton on an anion, and each electron beyond charge +1 lies on the stack's own atoms beside it.", "HSE06": 0.82, "r²SCAN": 0.63}, {"member": "in charge 0, 0.1 Å into the amorphous Al₂O₃ from interface 1, the upper cation-terminated (001) face of In₀.₅Ga₀.₅As under Al₂O₃; in charge −1, 0.0 Å into the In₀.₅Ga₀.₅As from interface 1, the upper cation-terminated (001) face of In₀.₅Ga₀.₅As under Al₂O₃ (started beside O137)", "note": "In HSE06 these two charges are never the lowest together. In charge 0 the atoms ended in different forms in HSE06 and r²SCAN, so part of their difference is one of structure. In HSE06's charge 0 and −1 the H is no atom or hydride, but still a proton on an anion, and each electron beyond charge +1 lies on the stack's own atoms beside it.", "HSE06": 0.82, "r²SCAN": 0.66}, {"member": "in charge 0, 0.6 Å into the amorphous Al₂O₃ from interface 1, the upper cation-terminated (001) face of In₀.₅Ga₀.₅As under Al₂O₃; in charge −1, 0.8 Å into the amorphous Al₂O₃ from interface 1, the upper cation-terminated (001) face of In₀.₅Ga₀.₅As under Al₂O₃ (started beside O106)", "note": "In HSE06 these two charges are never the lowest together. In HSE06 these atoms have left their sites in the clean stack, by up to 3.0 Å: in charge −1, O106. The energies and levels of such a charge include that rearrangement. In HSE06's charge 0 and −1 the H is no atom or hydride, but still a proton on an anion, and each electron beyond charge +1 lies on the stack's own atoms beside it. In a cell of twice the area, charge 0 relaxed to other bonds, which is part of its change there."}]}, {"quantity": "the formation energy of charge +1, in eV, with atoms exchanged with their elements and the Fermi level at the valence edge of In₀.₅Ga₀.₅As", "methods_and_checks": ["Plane-wave PAW DFT, with waves that fade out about a cutoff of 510 eV and end at 561, the one k-point (¼, ¼, ¼) and 0.01 eV of Gaussian smearing. The meta-GGA r²SCAN and the screened hybrid HSE06 each relaxed all the atoms, at a fixed lattice. Each cell is a periodic stack of 200 to 350 atoms or so, and a charge's images are corrected for in a model of layered dielectrics. Each charge has the lowest form that a search found near that site with the charge kept at the defect. Where a level lies outside the stack's gap, one of its charges is only metastable, and may lie several eV over a form that gives its carrier to the bands. A layer's band edges are calculated apart, in the same functional on a k-mesh, and lined up by the potential at its inner atoms. They are the bulk material's, and lack a thin layer's confinement, though a monolayer's are those of the lone sheet. A crystal's have r²SCAN's shift from spin–orbit coupling, which nothing else has, and a glass's lie in the tails of its bands. Against 10 measured levels of dangling bonds at Si and SiC under SiO₂, HSE06 was 0.58 eV off on average (28% of the gap). That failed our check, as it did no better between like cases than predicting no change. On Si its +1/0 levels were on average 0.31 eV too low (28%), and its 0/−1 levels 0.13 eV too high (12%). On SiC those of a C adatom over a second-layer C, which may not be the measured centre, were 2.01 eV too high (62%). Against 46 measured levels of main-group defects in bulk crystals, placed in the middle of such stacks' channels, HSE06 gave a value for 43, and was 0.13 eV off on average (7% of the gap). That missed our marks, but beat predicting no change between like cases. Against 24 measured levels of transition metals placed likewise, HSE06 was 0.18 eV off on average (13% of the gap). That passed our check. Against 9 measured levels in insulators, which are less surely assigned, HSE06 gave a value for 7, and was 0.54 eV off on average (8% of the insulator's calculated gap), mostly too low. That missed our marks, but beat predicting no change between like cases. Against 36 measured valence offsets at insulators, HSE06 was 0.73 eV off on average (36% of their size), mostly too low. That missed our marks, but beat predicting no change between like cases. HSE06's isotropic hyperfine couplings were a median of 22% from 9 measured ones. That missed our marks, but beat predicting no change between like cases. On Al₂O₃ on cation-terminated In₀.₅Ga₀.₅As(001): The disorder of so small a cell leaves a built-in field of about 0.5 V/nm in the film, in HSE06, which shifts its levels with depth."], "members": [{"member": "7.3 Å into the In₀.₅Ga₀.₅As from interface 1, the upper cation-terminated (001) face of In₀.₅Ga₀.₅As under Al₂O₃ (started beside As57)", "HSE06": 0.66, "HISS": 0.49}, {"member": "5.4 Å into the In₀.₅Ga₀.₅As from interface 1, the upper cation-terminated (001) face of In₀.₅Ga₀.₅As under Al₂O₃ (started beside As75)", "HSE06": 0.64, "HISS": 0.46, "r²SCAN": 0.82}, {"member": "0.3 Å into the amorphous Al₂O₃ from interface 1, the upper cation-terminated (001) face of In₀.₅Ga₀.₅As under Al₂O₃ (started beside As89)", "note": "In HSE06's charge 0 and −1 the H is no atom or hydride, but still a proton on an anion, and each electron beyond charge +1 lies on the stack's own atoms beside it.", "HSE06": -0.67, "HISS": -0.86, "r²SCAN": -0.38}, {"member": "0.3 Å into the amorphous Al₂O₃ from interface 1, the upper cation-terminated (001) face of In₀.₅Ga₀.₅As under Al₂O₃ (started beside O106)", "note": "In HSE06 these atoms have left their sites in the clean stack, by up to 3.0 Å: in charge −1, O106. The energies and levels of such a charge include that rearrangement. In HSE06's charge 0 and −1 the H is no atom or hydride, but still a proton on an anion, and each electron beyond charge +1 lies on the stack's own atoms beside it. In a cell of twice the area, charge 0 relaxed to other bonds, which is part of its change there."}, {"member": "0.4 Å into the amorphous Al₂O₃ from interface 1, the upper cation-terminated (001) face of In₀.₅Ga₀.₅As under Al₂O₃ (started beside O184)", "note": "In HSE06 these atoms have left their sites in the clean stack, by up to 1.6 Å: in charge −1, In103. The energies and levels of such a charge include that rearrangement. In charge 0 the atoms ended in different forms in HSE06 and r²SCAN, so part of their difference is one of structure. In HSE06's charge 0 the H is no atom or hydride, but still a proton on an anion, and each electron beyond charge +1 lies on the stack's own atoms beside it. In a cell of twice the area, charge −1 relaxed to other bonds, which is part of its change there. In a cell of twice the area, charge 0 didn't stay at the defect or gave no result, so it may be bound only by the small cell.", "HSE06": -0.72, "HISS": -0.95, "r²SCAN": -0.43}, {"member": "1.4 Å into the amorphous Al₂O₃ from interface 1, the upper cation-terminated (001) face of In₀.₅Ga₀.₅As under Al₂O₃ (started beside O137)", "note": "In charge 0 the atoms ended in different forms in HSE06 and r²SCAN, so part of their difference is one of structure. In HSE06's charge 0 and −1 the H is no atom or hydride, but still a proton on an anion, and each electron beyond charge +1 lies on the stack's own atoms beside it."}, {"member": "5.1 Å into the amorphous Al₂O₃ from interface 1, the upper cation-terminated (001) face of In₀.₅Ga₀.₅As under Al₂O₃ (started beside O131)", "note": "In HSE06 these atoms have left their sites in the clean stack, by up to 1.6 Å: in charge +1, Al195. The energies and levels of such a charge include that rearrangement.", "HSE06": -1.76, "HISS": -1.96, "r²SCAN": -1.44}]}, {"quantity": "the level +1/0, in eV over the valence edge of In₀.₅Ga₀.₅As", "methods_and_checks": ["Plane-wave PAW DFT, with waves that fade out about a cutoff of 510 eV and end at 561, the one k-point (¼, ¼, ¼) and 0.01 eV of Gaussian smearing. The meta-GGA r²SCAN and the screened hybrid HSE06 each relaxed all the atoms, at a fixed lattice. Each cell is a periodic stack of 200 to 350 atoms or so, and a charge's images are corrected for in a model of layered dielectrics. Each charge has the lowest form that a search found near that site with the charge kept at the defect. Where a level lies outside the stack's gap, one of its charges is only metastable, and may lie several eV over a form that gives its carrier to the bands. A layer's band edges are calculated apart, in the same functional on a k-mesh, and lined up by the potential at its inner atoms. They are the bulk material's, and lack a thin layer's confinement, though a monolayer's are those of the lone sheet. A crystal's have r²SCAN's shift from spin–orbit coupling, which nothing else has, and a glass's lie in the tails of its bands. Against 10 measured levels of dangling bonds at Si and SiC under SiO₂, HSE06 was 0.58 eV off on average (28% of the gap). That failed our check, as it did no better between like cases than predicting no change. On Si its +1/0 levels were on average 0.31 eV too low (28%), and its 0/−1 levels 0.13 eV too high (12%). On SiC those of a C adatom over a second-layer C, which may not be the measured centre, were 2.01 eV too high (62%). Against 46 measured levels of main-group defects in bulk crystals, placed in the middle of such stacks' channels, HSE06 gave a value for 43, and was 0.13 eV off on average (7% of the gap). That missed our marks, but beat predicting no change between like cases. Against 24 measured levels of transition metals placed likewise, HSE06 was 0.18 eV off on average (13% of the gap). That passed our check. Against 9 measured levels in insulators, which are less surely assigned, HSE06 gave a value for 7, and was 0.54 eV off on average (8% of the insulator's calculated gap), mostly too low. That missed our marks, but beat predicting no change between like cases. Against 36 measured valence offsets at insulators, HSE06 was 0.73 eV off on average (36% of their size), mostly too low. That missed our marks, but beat predicting no change between like cases. HSE06's isotropic hyperfine couplings were a median of 22% from 9 measured ones. That missed our marks, but beat predicting no change between like cases. On Al₂O₃ on cation-terminated In₀.₅Ga₀.₅As(001): The disorder of so small a cell leaves a built-in field of about 0.5 V/nm in the film, in HSE06, which shifts its levels with depth."], "members": [{"member": "in charge +1, 7.3 Å into the In₀.₅Ga₀.₅As from interface 1, the upper cation-terminated (001) face of In₀.₅Ga₀.₅As under Al₂O₃; in charge 0, 7.3 Å into the In₀.₅Ga₀.₅As from interface 1, the upper cation-terminated (001) face of In₀.₅Ga₀.₅As under Al₂O₃ (started beside As57)", "note": "In HSE06 these two charges are never the lowest together.", "HSE06": 1.07, "TASK": 1.02}, {"member": "in charge +1, 5.4 Å into the In₀.₅Ga₀.₅As from interface 1, the upper cation-terminated (001) face of In₀.₅Ga₀.₅As under Al₂O₃; in charge 0, 4.3 Å into the In₀.₅Ga₀.₅As from interface 1, the upper cation-terminated (001) face of In₀.₅Ga₀.₅As under Al₂O₃ (started beside As75)", "note": "In HSE06 these two charges are never the lowest together."}, {"member": "in charge +1, 0.3 Å into the amorphous Al₂O₃ from interface 1, the upper cation-terminated (001) face of In₀.₅Ga₀.₅As under Al₂O₃; in charge 0, 0.1 Å into the amorphous Al₂O₃ from interface 1, the upper cation-terminated (001) face of In₀.₅Ga₀.₅As under Al₂O₃ (started beside As89)", "note": "In HSE06 these two charges are never the lowest together. In HSE06's charge 0 and −1 the H is no atom or hydride, but still a proton on an anion, and each electron beyond charge +1 lies on the stack's own atoms beside it.", "HSE06": 1.19, "HISS": 1.44, "TASK": 1.11}, {"member": "in charge +1, 0.3 Å into the amorphous Al₂O₃ from interface 1, the upper cation-terminated (001) face of In₀.₅Ga₀.₅As under Al₂O₃; in charge 0, 0.6 Å into the amorphous Al₂O₃ from interface 1, the upper cation-terminated (001) face of In₀.₅Ga₀.₅As under Al₂O₃ (started beside O106)", "note": "In HSE06 these two charges are never the lowest together. In HSE06 these atoms have left their sites in the clean stack, by up to 3.0 Å: in charge −1, O106. The energies and levels of such a charge include that rearrangement. In HSE06's charge 0 and −1 the H is no atom or hydride, but still a proton on an anion, and each electron beyond charge +1 lies on the stack's own atoms beside it. In a cell of twice the area, charge 0 relaxed to other bonds, which is part of its change there.", "TASK": 1.51}, {"member": "in charge +1, 1.4 Å into the amorphous Al₂O₃ from interface 1, the upper cation-terminated (001) face of In₀.₅Ga₀.₅As under Al₂O₃; in charge 0, 0.1 Å into the amorphous Al₂O₃ from interface 1, the upper cation-terminated (001) face of In₀.₅Ga₀.₅As under Al₂O₃ (started beside O137)", "note": "In HSE06 these two charges are never the lowest together. In charge 0 the atoms ended in different forms in HSE06 and r²SCAN, so part of their difference is one of structure. In HSE06's charge 0 and −1 the H is no atom or hydride, but still a proton on an anion, and each electron beyond charge +1 lies on the stack's own atoms beside it."}]}, {"quantity": "the formation energy of charge 0, in eV, with atoms exchanged with their elements", "methods_and_checks": ["Plane-wave PAW DFT, with waves that fade out about a cutoff of 510 eV and end at 561, the one k-point (¼, ¼, ¼) and 0.01 eV of Gaussian smearing. The meta-GGA r²SCAN and the screened hybrid HSE06 each relaxed all the atoms, at a fixed lattice. Each cell is a periodic stack of 200 to 350 atoms or so, and a charge's images are corrected for in a model of layered dielectrics. Each charge has the lowest form that a search found near that site with the charge kept at the defect. Where a level lies outside the stack's gap, one of its charges is only metastable, and may lie several eV over a form that gives its carrier to the bands. A layer's band edges are calculated apart, in the same functional on a k-mesh, and lined up by the potential at its inner atoms. They are the bulk material's, and lack a thin layer's confinement, though a monolayer's are those of the lone sheet. A crystal's have r²SCAN's shift from spin–orbit coupling, which nothing else has, and a glass's lie in the tails of its bands. Against 10 measured levels of dangling bonds at Si and SiC under SiO₂, HSE06 was 0.58 eV off on average (28% of the gap). That failed our check, as it did no better between like cases than predicting no change. On Si its +1/0 levels were on average 0.31 eV too low (28%), and its 0/−1 levels 0.13 eV too high (12%). On SiC those of a C adatom over a second-layer C, which may not be the measured centre, were 2.01 eV too high (62%). Against 46 measured levels of main-group defects in bulk crystals, placed in the middle of such stacks' channels, HSE06 gave a value for 43, and was 0.13 eV off on average (7% of the gap). That missed our marks, but beat predicting no change between like cases. Against 24 measured levels of transition metals placed likewise, HSE06 was 0.18 eV off on average (13% of the gap). That passed our check. Against 9 measured levels in insulators, which are less surely assigned, HSE06 gave a value for 7, and was 0.54 eV off on average (8% of the insulator's calculated gap), mostly too low. That missed our marks, but beat predicting no change between like cases. Against 36 measured valence offsets at insulators, HSE06 was 0.73 eV off on average (36% of their size), mostly too low. That missed our marks, but beat predicting no change between like cases. HSE06's isotropic hyperfine couplings were a median of 22% from 9 measured ones. That missed our marks, but beat predicting no change between like cases. On Al₂O₃ on cation-terminated In₀.₅Ga₀.₅As(001): The disorder of so small a cell leaves a built-in field of about 0.5 V/nm in the film, in HSE06, which shifts its levels with depth."], "members": [{"member": "7.3 Å into the In₀.₅Ga₀.₅As from interface 1, the upper cation-terminated (001) face of In₀.₅Ga₀.₅As under Al₂O₃ (started beside As57)", "HSE06": 1.73, "HISS": 1.74, "r²SCAN": 1.63}, {"member": "4.3 Å into the In₀.₅Ga₀.₅As from interface 1, the upper cation-terminated (001) face of In₀.₅Ga₀.₅As under Al₂O₃ (started beside As75)", "HSE06": 1.73, "HISS": 1.73, "r²SCAN": 1.63}, {"member": "0.1 Å into the amorphous Al₂O₃ from interface 1, the upper cation-terminated (001) face of In₀.₅Ga₀.₅As under Al₂O₃ (started beside As89)", "note": "In HSE06's charge 0 and −1 the H is no atom or hydride, but still a proton on an anion, and each electron beyond charge +1 lies on the stack's own atoms beside it.", "HSE06": 0.52, "HISS": 0.58, "r²SCAN": 0.61}, {"member": "0.1 Å into the amorphous Al₂O₃ from interface 1, the upper cation-terminated (001) face of In₀.₅Ga₀.₅As under Al₂O₃ (started beside O137)", "note": "In charge 0 the atoms ended in different forms in HSE06 and r²SCAN, so part of their difference is one of structure. In HSE06's charge 0 and −1 the H is no atom or hydride, but still a proton on an anion, and each electron beyond charge +1 lies on the stack's own atoms beside it.", "HSE06": 0.52, "HISS": 0.58, "r²SCAN": 0.58}, {"member": "0.6 Å into the amorphous Al₂O₃ from interface 1, the upper cation-terminated (001) face of In₀.₅Ga₀.₅As under Al₂O₃ (started beside O106)", "note": "In HSE06 these atoms have left their sites in the clean stack, by up to 3.0 Å: in charge −1, O106. The energies and levels of such a charge include that rearrangement. In HSE06's charge 0 and −1 the H is no atom or hydride, but still a proton on an anion, and each electron beyond charge +1 lies on the stack's own atoms beside it. In a cell of twice the area, charge 0 relaxed to other bonds, which is part of its change there.", "HSE06": 1.02, "HISS": 1.11, "r²SCAN": 1.06}], "agreement": {"margin": 0.05, "all methods": {"on_each_member's_sign": {"agree": 5, "disagree": 0}, "on_each_pair's_order": {"agree": 8, "disagree": 0, "too_close_to_tell": 2}}, "HISS against HSE06": {"on_each_member's_sign": {"agree": 5, "disagree": 0}, "on_each_pair's_order": {"agree": 8, "disagree": 0, "too_close_to_tell": 2}, "mean_difference": 0.044, "mean_absolute_difference_as_percent_of_the_mean_size": 4.0, "mean_absolute_difference_in_changes_between_members_as_percent_of_their_mean_size": 6.3}, "r²SCAN against HSE06": {"on_each_member's_sign": {"agree": 5, "disagree": 0}, "on_each_pair's_order": {"agree": 8, "disagree": 0, "too_close_to_tell": 2}, "mean_difference": -0.002, "mean_absolute_difference_as_percent_of_the_mean_size": 7.1, "mean_absolute_difference_in_changes_between_members_as_percent_of_their_mean_size": 14.9}}}]}